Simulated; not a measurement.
{"formula": "Ag3Zn", "space_group": "Pmmn", "property": "relaxed structure and formation energy", "method": {"name": "r²SCAN", "program": "dft", "known_error": "On alloys and other crystals with few anions or none in our tests, it missed measured formation enthalpies by 0.05 eV per atom and volumes by 1.5% on average. Its competing phases and elements may have used any of our builds. Put on one zero, their energies agreed within 0.13 meV per atom in nine of ten, but about one magnetic run in fifty ended in another state."}, "notes": ["A learned potential took the relaxation's first steps, and DFT finished it. No distortion of lower symmetry was looked for, except any that an order of spins or orbitals brings, so the crystal may be unstable against one.", "The hull is built from a list of measured and predicted phases of these elements, in the same method. Most of those were relaxed by a learned potential and then loosely by DFT, which in a few left the potential's cell as it was.", "In our tests the cohesive energies of 22 transition metals missed by 0.4 eV per atom on average, and a compound carries its elements' errors in proportion.", "The states at the Fermi level are averaged over about 0.1 eV.", "A label such as Ag1 counts that element's sites, in the structure's order.", "The formation energy is relative to fcc Ag and hcp Zn."], "caution": "Some of these results are doubtful; see the notes after them.", "structure": {"origin_choice": 2, "cell": {"a": 4.664, "b": 5.719, "c": 4.932}, "sites": [["Ag", "2a", 0.25, 0.25, 0.1595], ["Ag", "4e", 0.25, 0.5005, 0.6689], ["Zn", "2b", 0.25, 0.75, 0.1729]], "relaxed_in": "r²SCAN", "before_relaxation": {"source": "a calculated one from the Alexandria database", "space_group": "Pmmn", "origin_choice": 2, "cell": {"a": 4.71, "b": 5.788, "c": 4.995}, "sites": [["Ag", "2a", 0.25, 0.25, 0.1612], ["Ag", "4e", 0.25, 0.5002, 0.6698], ["Zn", "2b", 0.25, 0.75, 0.1717]]}}, "values": {"formation_energy_eV_per_atom": -0.011, "energy_above_hull_meV_per_atom": 18, "cohesive_energy_eV_per_atom": 2.53, "band_gap_eV": 0.0, "states_at_fermi_level_per_eV_per_atom": 0.25, "unenhanced_sommerfeld_coefficient_mJ_per_K2_per_mol_of_atoms": 0.59, "density_g_per_cm3": 9.82, "volume_Å3_per_atom": 16.45, "magnetic_order": "none", "dimensions_of_bonding": 3, "is_polar": false, "nearest_neighbours_Å": {"Ag–Ag": 2.81, "Ag–Zn": 2.83}, "neighbours": {"Ag1": "8 Ag (2 at 2.81, 4 at 2.86 and 2 at 2.89 Å) and 4 Zn (2 at 2.85 and 2 at 2.86 Å) [anticuboctahedron]", "Ag2": "8 Ag at 2.81 to 2.89 Å and 4 Zn (1 at 2.83, 2 at 2.85 and 1 at 2.87 Å) [anticuboctahedron]", "Zn": "12 Ag at 2.83 to 2.87 Å [anticuboctahedron]"}, "lowest_mixture_of_other_formulas": [{"formula": "Ag2Zn", "space_group": "P-62m", "share_of_atoms": 0.75, "formation_energy_eV_per_atom": -0.038, "structure_is_from": "Alexandria"}, {"formula": "Ag", "share_of_atoms": 0.25}], "energy_above_that_mixture_meV_per_atom": 18}, "notes_on_the_results": {"notes": ["Another structure of this formula, one from the Materials Project in space group Pm-3m, lies 3 meV per atom below the crystal, which counts as a tie, and has nearly the same volume.", "No lower state came from starting with parallel spins."]}, "run_times": {"relaxation_and_ground_state": ["The learned potential PET-MAD, first guess at the structure, which DFT may not use (8 atoms): 13 s on 4 vCPUs (AMD EPYC).", "r²SCAN single point, 5 runs (8 atoms): from 10 s (240 k-points, light settings) to 25 s (240 k-points, spin-polarised, light settings) on 4 vCPUs (Intel Xeon), summing to 89 s.", "r²SCAN relaxation, 2 runs (8 atoms, 7 steps): 9 s (672 k-points) and 12 s (300 k-points) on 16 vCPUs.", "r²SCAN single point with band energies (8 atoms, 336 k-points, bands at 300 k-points): 15 s on 16 vCPUs (Intel Xeon).", "Together these used 16 vCPU-minutes."]}}